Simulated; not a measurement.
{"formula": "MgS", "space_group": "Fm-3m", "property": "point defect", "of": {"defect": "interstitial S"}, "method": {"name": "HSE06 supercell at one k-point, with the atoms held where r²SCAN left them after a search in PBEsol, and corrected for its size", "program": "VASP 6.6.1, with our DFT code for the band gap and the permittivities, and pydefect 0.10.1 for the correction", "known_error": "This sort of defect wasn't checked systematically, but donors' levels deeper than 0.1 eV were 0.3 eV from measured ones on average, and anion vacancies' 0.5 eV."}, "notes": ["Each charge's spin was chosen in PBEsol, at a k-point that splits degenerate levels, so a higher one may be the true one. Only the nearest neighbours are listed, so longer bonds may be left out.", "The remaining notes are on the crystal's structure and ground state.", "The gap in r²SCAN is typically 20 to 30% too narrow, by our tests."], "caution": "Some of these results are doubtful; see the notes after them.", "values": {"host_band_gap_eV": 3.81, "stable_charges": [2, 1, 0], "transition_levels": [{"charges": "+2/+1", "above_valence_band_eV": 0.37, "below_conduction_band_eV": 3.44}, {"charges": "+1/0", "above_valence_band_eV": 0.76, "below_conduction_band_eV": 3.05}]}, "structure": {"cell": {"a": 5.204}, "sites": [["Mg", "4a", 0, 0, 0], ["S", "4b", 0.5, 0.5, 0.5]], "relaxed_in": "r²SCAN", "starting_structure": "a measured one from the Crystallography Open Database"}, "ground_state": {"method": "r²SCAN", "program": "our DFT code", "energy_above_hull_meV_per_atom": 0, "magnetic_order": "none"}, "notes_on_the_results": {"notes": ["Charges from +2 to −2 were calculated, in a supercell of 54 atoms whose images lie 11.0 Å apart. There, at one mean-value k-point, away from Γ, VASP relaxed 13 defect structures with PBEsol, and then, with r²SCAN, the best at each charge that the defect held. A relaxation stops, often at its first step in the second functional, once it is predicted to gain under 4 meV more in the first or 8 meV in the second, and that gain is counted. One that runs out of steps may have up to 50 meV left. The size correction (after Kumagai and Oba) uses a static permittivity of 14.5.", "VASP then ran HSE06 on three of the defect's structures and on the perfect cell, with the atoms held. Those are the states that were stable in r²SCAN or might become so, and the hybrid hasn't tested any other charge. The valence-band top is the perfect cell's highest level, moved by r²SCAN's step from its k-point to the true top, and the gap of 3.8 eV is HSE06's by our DFT code.", "As the Fermi level rises through the gap, the defect's charge goes from +2 to +1, then 0. (+2/+1) lies 0.37 eV above the valence-band top and 3.44 eV below the conduction-band bottom. (+1/0) lies 0.76 eV above the valence-band top and 3.05 eV below the conduction-band bottom. No negative state was found to be stable in the gap.", "Counting from the valence-band top, the study from r²SCAN's energies, in the same gap, has (+2/+1) at 0.26 eV; (+1/0) at 0.95 eV.", "At a charge of 0, it has 1 S at 1.97 Å and 2 Mg at 2.38 Å, and one S atom has moved 1.0 Å away from it. At a charge of +1, with one unpaired electron and 68% of the atoms' spin on two S, it has 1 S at 2.00 Å and 2 Mg at 2.36 Å, and one S atom has moved 1.0 Å away from it. At a charge of +2, it has 2 S at 2.11 to 2.15 Å and 2 Mg at 2.33 to 2.50 Å, and one Mg atom has moved 0.8 Å away from it.", "HSE06 often makes so wide a gap too narrow, by a few tenths of an eV or, in the widest, by over 2 eV, so levels may lie further from one edge or both than is given, and one just inside the true gap may be missed.", "The remaining notes are on the crystal's structure and ground state.", "Learned potentials relaxed some other structures of this formula and put them higher, and DFT didn't calculate them, so one may still be lower."]}, "run_times": {"this_property": ["Our DFT code, r²SCAN single point (2 atoms, 6×6×6 k-mesh): 3 s on 4 vCPUs (Intel Xeon).", "Our DFT code, HSE06 single point with band energies (2 atoms, 5×5×5 k-mesh, bands at 3 k-points): 2 s on 16 vCPUs (AMD EPYC 9R45).", "Our DFT code, r²SCAN single point with band energies (2 atoms, 8×8×8 k-mesh, bands at 4 k-points): 6 s on 4 vCPUs (Intel Xeon).", "Our DFT code, r²SCAN DFPT Γ-point phonons, permittivity and Born charges with their ground state (2 atoms, 6×6×6 k-mesh, 6×6×6 k-mesh for the density and further k-points of its own for the field's response): 13 s on 4 vCPUs (Intel Xeon).", "pydefect, finite-size charge corrections, 15 runs: 1 to 3 s each on 4 vCPUs, summing to 34 s.", "Its runs, timed or not, include those on the perfect crystal, and the semilocal search for the defect's structures."]}}